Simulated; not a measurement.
{"material": "amorphous SiO₂/largely crystalline HfO₂ with an oxide layer of 75% Li and 25% Dy", "family": "dipole layers between amorphous silica and largely crystalline hafnia", "design": {"dopant": "Li", "codopant": "Dy", "share": 25}, "added_cations_1e14_per_cm2": {"Dy": 1.81, "Li": 5.44}, "method": "Learned potentials made this structure. NEP89 quenched the two films, and PET-MAD relaxed them, and then, with every mass set to 25 u, melted the middle of the stack at 5000 K, held it at 3200 K for 4.5 ps, cooled it to 1400 K in 9 ps and then to 100 K, and relaxed it. r²SCAN in our DFT code at 500 eV (PAW, Γ point, dipole correction) then relaxed it for up to 12 steps, towards 0.12 eV/Å. Atoms tagged 0 stayed where the potentials put them, and those tagged 2 moved as one body. The undoped stacks' and crystalline oxides' values were calculated beforehand in our DFT code, with the same PAW files. A threshold shift is the vacuum step of a blank, which is the same stack with a layer of HfO₂, less this stack's. The learned potential is poor for open 4f shells, so it melted Y in place of Dy, and only the DFT relaxation tells the two apart. There Dy is trivalent, with its 4f electrons held in the core, so their levels are left out of the gap.", "check_against_measurements": "This method missed its check: for six elements, differences between mean shifts were 0.32 V off, where 0.25 was allowed and predicting no change gives 0.44. That supports a large change's direction, and not its size. The other quantities are unchecked. Measured with Dy alone, in other stacks: about −0.25 V from a 1 nm cap, of which an unknown share reached the interface (Van Elshocht et al., Journal of Vacuum Science and Technology B 27, 209, 2009). No measured shift was compared for Li.", "limits": "There is no silicon channel, gate metal or fixed charge, and the layer was put at the interface by hand. The potentials have no explicit long-range electrostatics. PET-MAD's energies favour large dipoles more than r²SCAN's do, so it probably exaggerates differences between layers. The slab's free faces can set its gap. The melt's height is fixed by an assumed volume for each oxide, which the added thickness mostly repeats.", "note": "This is one small glass. Its step scatters from glass to glass by 0.6 to 1.2 V, depending on the layer, so only the mean of many is a prediction. A state's shares are as our DFT code divides it among the atoms, and another division would give other shares.", "caution": "Some of these results are doubtful; see the notes after them.", "zero_of_the_shifts": "The blank only adds HfO₂ to HfO₂, which should shift nothing, yet its vacuum step lies 0.26 ± 0.05 V from that of the stack with no layer, for an unknown cause. So the zero of these shifts is unsure by about that much, and those from the blank were mostly more negative than the measured ones.", "threshold_shift_of_all_cells_V": {"mean": -0.707, "standard_error": 0.075, "cells": 128, "mean_from_the_stack_with_no_layer": -0.443}, "r2SCAN": {"vacuum_step_hafnia_less_silica_eV": -1.295, "slab_gap_eV": 3.898, "highest_filled_state_shares": {"Si": 0.0, "O": 0.95, "Hf": 0.04, "Li": 0.0, "Dy": 0.01}, "lowest_empty_state_shares": {"Si": 0.0, "O": 0.38, "Hf": 0.61, "Li": 0.0, "Dy": 0.0}, "threshold_shift_V": -0.727, "largest_force_left_eV_per_angstrom": 0.96, "dopants": {"Dy": {"effective_coordination_number": 5.7, "oxygen_bond_angstrom": 2.289, "share_of_its_oxygens_on_Si": 0.33, "share_of_its_oxygens_on_Hf": 0.83}, "Li": {"effective_coordination_number": 3.13, "oxygen_bond_angstrom": 2.02, "share_of_its_oxygens_on_Si": 0.61, "share_of_its_oxygens_on_Hf": 0.5}}, "Si_O_Si_bridges": 43, "oxygens_on_one_Si": 10, "O_O_bonds": 0}, "structure_from_the_learned_potentials": {"cell_angstrom": [10.5, 10.5, 28.0], "elements": "Si O Si O Si O Si Si O O O Si O Si O O O Si O O O O Si O Si O O O O Si O O O O O O Si Si Si Si Si O O O O O Si O O O O O O O O O Si O O O Si Si O O O Si O Si O O Si Si O O Hf Hf O O Hf O Hf O O O O Hf Hf O Hf O Hf O O Hf O O O O O Hf O Hf O O O O Hf O O O O Hf O O Hf O O Hf Hf O O Hf O Hf Hf O Hf O O O Hf O O O Hf O O O O O O Hf Hf O Li Li Li Li O O O Dy O Dy Li O Li O", "tags": "01010000111111011111110110011001001011101000011110000010000101001101001012122112212112211222111221112121111122121111221112221212122122122212122211111111111111", "positions_angstrom": [[3.743, 9.258, 7.395], [6.418, 3.383, 10.634], [0.996, 9.025, 6.553], [4.918, 0.93, 13.682], [5.669, 6.847, 7.561], [3.729, 0.395, 7.608], [1.188, 6.043, 6.234], [9.689, 3.949, 6.002], [6.058, 9.518, 12.139], [8.743, 9.757, 12.961], [8.273, 4.823, 15.009], [8.622, 0.301, 8.915], [5.158, 1.205, 11.007], [2.698, 3.202, 12.15], [6.398, 7.084, 8.986], [6.454, 6.667, 17.727], [3.261, 3.721, 13.585], [6.8, 5.18, 14.534], [0.137, 4.306, 9.886], [8.406, 9.359, 8.32], [6.557, 4.549, 13.048], [0.012, 8.264, 12.42], [3.985, 4.706, 6.355], [7.384, 1.362, 12.521], [5.844, 0.579, 12.395], [5.349, 4.508, 5.429], [6.988, 3.467, 7.263], [1.177, 3.727, 12.071], [5.279, 2.42, 17.324], [10.188, 5.199, 8.668], [9.614, 4.097, 7.63], [10.347, 1.095, 12.175], [8.946, 6.193, 8.952], [3.477, 3.138, 6.593], [2.284, 6.822, 12.805], [4.702, 2.614, 8.675], [7.314, 4.241, 11.658], [8.863, 8.209, 12.397], [5.002, 2.658, 10.3], [4.295, 1.884, 7.291], [10.358, 4.379, 11.478], [2.595, 9.152, 6.245], [4.532, 5.652, 7.605], [8.241, 4.316, 5.297], [0.747, 9.041, 8.164], [3.782, 3.534, 10.973], [1.024, 7.084, 11.896], [8.244, 8.021, 10.832], [1.394, 7.509, 10.338], [8.18, 1.117, 6.259], [0.695, 7.567, 5.886], [9.844, 1.242, 8.268], [0.072, 10.287, 6.065], [0.232, 5.026, 5.416], [1.528, 10.11, 10.512], [2.716, 5.594, 5.83], [6.854, 4.629, 6.111], [5.634, 1.477, 6.478], [7.288, 1.22, 8.669], [8.883, 3.754, 11.815], [9.772, 1.103, 6.617], [8.769, 0.615, 12.075], [5.046, 8.304, 7.058], [3.22, 8.6, 8.788], [7.339, 5.678, 10.957], [7.729, 6.768, 9.907], [6.85, 6.189, 6.621], [1.74, 8.842, 9.501], [0.929, 5.877, 7.845], [10.278, 2.436, 5.818], [1.36, 0.459, 11.921], [7.044, 1.832, 7.173], [3.885, 8.002, 14.924], [3.024, 2.817, 20.69], [5.401, 0.316, 17.454], [1.775, 6.309, 22.277], [5.878, 4.564, 22.701], [10.353, 5.952, 11.774], [2.462, 9.977, 18.629], [0.628, 4.56, 22.703], [1.775, 2.812, 22.277], [4.136, 0.918, 19.069], [8.273, 2.811, 20.691], [9.563, 1.267, 19.083], [1.748, 4.156, 18.791], [9.687, 8.059, 21.173], [7.025, 2.812, 22.277], [6.097, 9.542, 16.075], [3.323, 2.775, 18.389], [0.63, 8.06, 22.697], [4.437, 8.063, 21.172], [5.552, 9.813, 20.887], [4.292, 4.571, 19.045], [5.51, 4.676, 17.386], [3.491, 0.566, 16.155], [0.63, 1.062, 22.7], [8.272, 6.315, 20.69], [9.08, 9.122, 16.61], [3.262, 3.757, 16.615], [5.269, 7.8, 16.429], [3.071, 4.565, 22.649], [8.24, 6.056, 18.558], [0.301, 6.308, 20.887], [0.709, 5.153, 14.36], [4.24, 9.083, 17.913], [6.251, 6.677, 14.94], [8.896, 9.953, 18.401], [9.34, 7.985, 19.034], [0.303, 2.812, 20.886], [3.021, 9.811, 20.689], [1.268, 6.11, 16.78], [9.688, 4.56, 21.174], [0.54, 9.839, 18.071], [9.249, 6.52, 16.863], [2.913, 9.68, 14.815], [1.753, 10.102, 13.243], [8.322, 1.065, 22.648], [1.774, 9.81, 22.274], [0.289, 8.016, 17.153], [1.756, 1.517, 18.444], [1.933, 7.879, 18.595], [9.688, 1.062, 21.173], [5.879, 1.062, 22.702], [7.023, 6.313, 22.276], [0.173, 2.874, 18.496], [3.072, 8.062, 22.647], [2.556, 5.953, 18.36], [3.072, 1.064, 22.642], [7.205, 4.309, 18.289], [8.319, 4.563, 22.645], [4.437, 4.563, 21.174], [9.649, 4.615, 19.082], [8.323, 8.062, 22.649], [8.272, 9.813, 20.691], [10.062, 4.913, 15.826], [5.551, 2.812, 20.888], [3.022, 6.312, 20.69], [5.88, 8.065, 22.7], [7.131, 0.412, 18.333], [0.299, 9.811, 20.887], [4.003, 6.221, 16.984], [4.44, 1.062, 21.171], [7.026, 9.812, 22.278], [5.551, 6.314, 20.886], [8.171, 7.793, 15.398], [7.379, 2.481, 18.983], [6.822, 9.402, 10.431], [6.31, 8.064, 13.37], [8.153, 7.336, 13.478], [5.738, 4.256, 15.403], [2.468, 1.612, 11.947], [4.339, 2.518, 15.094], [8.632, 0.217, 10.523], [2.652, 5.774, 14.713], [9.246, 7.932, 7.809], [1.313, 8.844, 15.594], [0.118, 9.375, 14.067], [10.301, 3.141, 16.635]]}, "structure_after_r2SCAN": {"cell_angstrom": [10.5, 10.5, 28.0], "elements": "Si O Si O Si O Si Si O O O Si O Si O O O Si O O O O Si O Si O O O O Si O O O O O O Si Si Si Si Si O O O O O Si O O O O O O O O O Si O O O Si Si O O O Si O Si O O Si Si O O Hf Hf O O Hf O Hf O O O O Hf Hf O Hf O Hf O O Hf O O O O O Hf O Hf O O O O Hf O O O O Hf O O Hf O O Hf Hf O O Hf O Hf Hf O Hf O O O Hf O O O Hf O O O O O O Hf Hf O Li Li Li Li O O O Dy O Dy Li O Li O", "tags": "01010000111111011111110110011001001011101000011110000010000101001101001012122112212112211222111221112121111122121111221112221212122122122212122211111111111111", "positions_angstrom": [[3.743, 9.258, 7.395], [6.504, 3.248, 10.42], [0.996, 9.025, 6.553], [5.256, 0.672, 13.566], [5.669, 6.847, 7.561], [3.729, 0.395, 7.608], [1.188, 6.043, 6.234], [9.689, 3.949, 6.002], [6.254, 9.386, 11.876], [8.694, 9.725, 12.976], [8.228, 3.568, 14.786], [8.626, 0.301, 8.904], [5.227, 1.039, 10.872], [2.761, 2.932, 12.191], [6.398, 7.084, 8.986], [6.267, 5.574, 17.76], [3.241, 3.467, 13.63], [6.764, 4.082, 14.466], [0.228, 4.286, 9.824], [8.275, 9.37, 8.323], [6.566, 4.028, 12.885], [-0.245, 8.068, 12.469], [3.985, 4.706, 6.355], [7.486, 1.324, 12.282], [6.032, 0.435, 12.195], [5.349, 4.508, 5.429], [6.988, 3.467, 7.263], [1.285, 3.421, 11.82], [5.032, 1.317, 17.047], [10.188, 5.199, 8.668], [9.614, 4.097, 7.63], [10.43, 0.992, 12.286], [8.946, 6.193, 8.952], [3.477, 3.138, 6.593], [2.115, 6.863, 12.889], [4.702, 2.614, 8.675], [7.397, 4.004, 11.516], [8.601, 8.176, 12.384], [5.078, 2.519, 10.252], [4.295, 1.884, 7.291], [10.468, 4.203, 11.412], [2.595, 9.152, 6.245], [4.532, 5.652, 7.605], [8.241, 4.316, 5.297], [0.747, 9.041, 8.164], [3.838, 3.244, 11.031], [0.883, 7.06, 11.907], [8.216, 7.919, 10.774], [1.294, 7.545, 10.364], [8.18, 1.117, 6.259], [0.695, 7.567, 5.886], [9.844, 1.242, 8.268], [0.072, 10.287, 6.065], [0.232, 5.026, 5.416], [1.62, 10.089, 10.598], [2.716, 5.594, 5.83], [6.854, 4.629, 6.111], [5.634, 1.477, 6.478], [7.288, 1.22, 8.669], [8.982, 3.579, 11.654], [9.772, 1.103, 6.617], [8.876, 0.536, 12.03], [5.046, 8.304, 7.058], [3.22, 8.6, 8.788], [7.352, 5.52, 10.954], [7.688, 6.64, 9.916], [6.85, 6.189, 6.621], [1.758, 8.86, 9.526], [0.929, 5.877, 7.845], [10.278, 2.436, 5.818], [1.382, 0.244, 12.114], [7.044, 1.832, 7.173], [3.966, 6.955, 14.708], [2.93, 1.617, 20.492], [5.271, -0.748, 17.084], [1.681, 5.109, 22.078], [5.784, 3.364, 22.502], [10.466, 5.751, 11.792], [2.382, 8.78, 18.447], [0.535, 3.36, 22.505], [1.682, 1.611, 22.078], [4.086, -0.254, 18.852], [8.18, 1.611, 20.492], [9.463, 0.12, 18.851], [1.637, 2.982, 18.718], [9.593, 6.859, 20.974], [6.932, 1.612, 22.079], [6.095, 8.433, 15.777], [3.247, 1.616, 18.294], [0.537, 6.86, 22.498], [4.344, 6.863, 20.974], [5.459, 8.613, 20.689], [4.232, 3.438, 18.882], [5.348, 3.588, 17.148], [3.503, -0.593, 15.647], [0.537, -0.138, 22.501], [8.178, 5.115, 20.492], [9.065, 8.045, 16.395], [3.152, 2.846, 16.625], [5.245, 6.707, 16.276], [2.978, 3.365, 22.45], [8.075, 4.863, 18.367], [0.207, 5.108, 20.689], [0.532, 4.451, 14.166], [4.143, 8.022, 17.599], [6.448, 5.519, 15.102], [8.763, 8.829, 18.198], [9.232, 6.821, 18.823], [0.209, 1.612, 20.688], [2.928, 8.611, 20.49], [1.126, 4.946, 16.678], [9.594, 3.36, 20.975], [0.452, 8.656, 17.945], [9.111, 5.339, 16.704], [2.681, 8.445, 14.512], [1.556, 9.715, 13.351], [8.229, -0.135, 22.45], [1.68, 8.61, 22.075], [0.157, 6.823, 17.09], [1.702, 0.345, 18.166], [1.896, 6.689, 18.438], [9.594, -0.138, 20.974], [5.786, -0.138, 22.504], [6.93, 5.112, 22.077], [0.109, 1.72, 18.251], [2.979, 6.862, 22.449], [2.493, 4.718, 18.192], [2.978, -0.136, 22.443], [7.06, 3.15, 17.997], [8.226, 3.363, 22.447], [4.344, 3.363, 20.975], [9.499, 3.385, 18.873], [8.229, 6.862, 22.45], [8.178, 8.613, 20.493], [9.985, 3.824, 15.61], [5.458, 1.612, 20.69], [2.929, 5.112, 20.492], [5.787, 6.865, 22.501], [7.016, -0.698, 18.019], [0.205, 8.611, 20.688], [3.883, 5.203, 16.757], [4.346, -0.138, 20.973], [6.932, 8.612, 22.079], [5.458, 5.114, 20.687], [7.979, 6.937, 15.221], [7.38, 1.312, 18.718], [6.809, 9.174, 10.067], [6.238, 8.384, 13.646], [7.813, 7.323, 13.424], [5.64, 3.137, 15.185], [2.586, 1.31, 12.419], [3.944, 1.615, 14.871], [8.907, 0.137, 10.476], [2.45, 5.248, 14.682], [9.534, 8.119, 8.528], [1.283, 7.55, 15.52], [-0.296, 8.968, 14.337], [10.362, 2.031, 16.373]]}, "notes_on_the_results": {"known_limit": "Where our DFT code holds a lanthanide's 4f shell in the core, it uses pslibrary's PAW files with an added f projector. That projector was set by agreement with VASP, so a repeat in VASP isn't wholly independent. "}, "run_times": ["melt and quench of 2 cells with the learned potential PET-MAD, 64 runs (158 atoms): 2,567 to 4,824 s each on 4 vCPUs (AMD EPYC, Intel Xeon).", "r²SCAN relaxation in our DFT code, 128 runs (158 atoms): 110 to 700 s each on 16 vCPUs (AMD EPYC, Intel Xeon).", "HSE06 single point in our DFT code, 4 runs (158 atoms): 462 to 659 s each on 16 vCPUs (AMD EPYC)."]}